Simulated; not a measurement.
{"formula": "LiMoSb2O8", "space_group": "Cmmm", "property": "refractive index and optical absorption", "method": {"name": "r²SCAN+U by independent particles, moved to HSE06's gap, without excitons, local fields, phonons or spin–orbit coupling", "program": "dft", "known_error": "We have no test on magnets, and in our tests on 54 other crystals with direct gaps over 1.2 eV, it missed the refractive index measured below the gap by 3% on average."}, "notes": ["In a magnet one shift for all transitions is crude, and those within an ion's own shell, which colour many such crystals, are missing. If p, d or f levels of Sb form a band edge, spin–orbit coupling mixes them, which can brighten a weak or forbidden transition, though not one that parity forbids.", "Spin–orbit coupling, which is left out, may change the gap and this spectrum.", "The onsets share the error of HSE06's gap. In our one test on a magnet of a 4d or 5d metal HSE06's gap was about 2 eV wider than the measured one, and in 44 magnetic insulators of 3d metals it missed by 0.7 eV on average.", "The remaining notes are on the crystal's structure and ground state.", "The gap in r²SCAN+U may be too narrow, but a U on Mo or W can also open a gap in a crystal that is really a metal.", "r²SCAN+U can choose the wrong magnetic order, or give one to a crystal that really has none.", "A U can give moments to a compound with one d electron that really has none, as it does the metal SrVO₃, and VO₂, whose ions really pair."], "caution": "Some of these results are doubtful; see the notes after them.", "structure": {"cell": {"a": 6.593, "b": 6.71, "c": 6.121}, "sites": [["Li", "2a", 0, 0, 0], ["Mo", "2d", 0, 0, 0.5], ["Sb", "4l", 0, 0.5, 0.2435], ["O", "4i", 0, 0.3077, 0], ["O", "4j", 0, 0.3054, 0.5], ["O", "8o", 0.2036, 0, 0.2745]], "relaxed_in": "r²SCAN+U (U = 2.7 eV on Mo)", "starting_structure": "a calculated one from the Alexandria database"}, "values": {"refractive_index_at_long_wavelengths": 2.2, "electronic_permittivity": 4.85, "refractive_index_at_589_nm": 2.32, "refractive_index_at_589_nm_by_polarisation": {"along a": 2.44, "along b": 2.16, "along c": 2.34}, "birefringence_at_long_wavelengths": 0.225, "birefringence_at_589_nm": 0.284, "abbe_number": null, "onset_of_direct_absorption_at_1_per_μm_eV": 2.83, "onset_above_band_gap_eV": 1.77, "onset_of_direct_absorption_at_10_per_μm_eV": 3.38, "direct_absorption_at_589_nm_per_μm": 0.014, "efficiency_of_an_ideal_solar_cell_0.5_μm_thick_by_direct_absorption_percent": 5.3}, "ground_state": {"method": "r²SCAN+U", "program": "dft", "energy_above_hull_meV_per_atom": 68, "magnetic_order": "antiferromagnetic"}, "notes_on_the_results": {"notes": ["Those differ slightly, which adds to the error of any difference between the runs, and can by itself fail a check.", "Every transition is moved up by 0.27 eV, which makes the least direct gap 1.09 eV, as in HSE06. The band gap in HSE06 is 1.06 eV, and without phonons nothing is absorbed between the two.", "The transition across r²SCAN+U's least direct gap is forbidden or nearly so: its Kane energy 2|p|²/m is under 0.01 eV. The first transition at that point whose mean Kane energy is 1 eV or more lies 2.82 eV higher.", "Direct absorption that is under 1 per μm, but can still matter in a thick piece, begins at the least direct gap of 1.09 eV.", "The polarisations' onsets lie close together: their spread, from where one reaches 1 per μm to where all do, is 0.06 eV.", "Up to 8 eV, the mean ε₂, smoothed by 0.1 eV, has peaks of 4.3 at 4.1 eV, 4.4 at 5.7 eV and 2.9 at 6.7 eV.", "Light of 589 nm lies above the direct gap, so the index there is the real part of a complex one, which we haven't tested and which can change fast with the wavelength. The mean index rises by 0.1138 from 656 to 486 nm, for an Abbe number of 11.6, which doesn't count, since the crystal absorbs at or near those wavelengths.", "Sunlight (AM1.5G) offers 45.4 mA/cm² above the band gap of 1.06 eV, of which a film 500 nm thick on a mirror, with no reflection at its front, absorbs 8.0. With only the radiative loss of a perfect absorber with that gap, a film's efficiency would be 5.3%.", "HSE06 can hold up moments and open a false gap in a compound of a 4d or 5d metal that is really a metal, as many ruthenates and molybdates are."]}, "run_times": {"this_property": ["HSE06 single point with band energies, 2 runs (24 atoms, 32 k-points, bands at 4 k-points, spin-polarised): 60 to 69 s each on 16 vCPUs (Intel Xeon).", "PBEsol+U single point (24 atoms, 16 k-points, spin-polarised): 14 s on 4 vCPUs (Intel Xeon).", "PBEsol+U search for the lowest filling of the orbitals (24 atoms, 16 k-points, spin-polarised, light settings): 3.4 min on 4 vCPUs (Intel Xeon).", "PBEsol+U single point (24 atoms, 16 k-points, spin-polarised): 10 s on 4 vCPUs (Intel Xeon).", "r²SCAN+U single point with independent-particle optics (24 atoms, 144 k-points, 36-point k-mesh for the optics, 168 bands, k·p interpolation between the k-points, spin-polarised): 79 s on 16 vCPUs (Intel Xeon).", "r²SCAN+U single point with independent-particle optics (24 atoms, 144 k-points, 1 k-point for the optics, 40 empty bands, spin-polarised): 29 s on 16 vCPUs (Intel Xeon).", "Together these used 78 vCPU-minutes."]}}